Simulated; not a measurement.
{"formula": "Gd3Mg3TlIn2", "space_group": "P-62m", "property": "magnetic ground state among collinear orders", "method": {"name": "r²SCAN", "program": "dft", "known_error": "On compounds whose moments are Gd's in our tests, it told rightly whether a magnet has a net moment or is an antiferromagnet in 74 of 88, and gave a net moment to 14 of the 68 antiferromagnets. Its competing phases and elements may have used any of our builds. Put on one zero, their energies agreed within 0.13 meV per atom in nine of ten, but about one magnetic run in fifty ended in another state."}, "notes": ["The moments are spins alone, and a site's is that within a sphere whose radius is about 0.4 of its atom's shortest bond.", "The values with spin–orbit coupling rest on a further run, with no atom moved and the spins started along c. All the others leave it out.", "r²SCAN can choose the wrong magnetic order in a metal."], "caution": "Some of these results are doubtful; see the notes after them.", "values": {"magnetic_order": "antiferromagnetic", "kind_of_order_is_decided_in_this_method": false, "net_moment_μB_per_formula_unit": 0.0, "site_moments_μB": {"Gd": [7.21, -7.21], "In": [0.06, -0.06, 0.02, -0.02]}, "with_spin_orbit": {"sizes_of_spin_moments_μB": {"Gd": 7.18}}, "without_it_on_the_same_k_points": {"sizes_of_spin_moments_μB": {"Gd": 7.21}}, "list_of_orders": [{"order": "the ground state's order (spins opposed in 1/3 of the Gd–Gd pairs at 3.91 Å, none at 4.68 Å and 2/3 at 5.64 Å)", "energy_meV_per_magnetic_atom": -29}, {"order": "spins opposed in 2/3 of the Gd–Gd pairs at 3.91 Å, none at 4.68 Å and 2/3 at 5.64 Å", "energy_meV_per_magnetic_atom": -27}, {"order": "spins opposed in 2/3 of the Gd–Gd pairs at 3.91 Å, none at 4.68 Å and none at 5.64 Å", "energy_meV_per_magnetic_atom": -27}, {"order": "spins opposed in 2/3 of the Gd–Gd pairs at 3.91 Å, all at 4.68 Å and none at 5.64 Å", "energy_meV_per_magnetic_atom": -22}, {"order": "parallel spins", "energy_meV_per_magnetic_atom": 0}]}, "structure": {"cell": {"a": 7.591, "c": 4.677}, "sites": [["Gd", "3f", 0.4292, 0, 0], ["Mg", "3g", 0.7574, 0, 0.5], ["Tl", "1a", 0, 0, 0], ["In", "2d", "1/3", "2/3", 0.5]], "relaxed_in": "r²SCAN", "starting_structure": "a calculated one from the Open Quantum Materials Database"}, "ground_state": {"method": "r²SCAN", "program": "dft", "energy_above_hull_meV_per_atom": 1}, "notes_on_the_results": {"notes": ["By their coarse meshes of k-points, the list's energies can be several meV off.", "The magnetic order is undecided, since the lowest states are too close to rank with confidence. One of them has a net moment of 7.0 μB per formula unit, and the values are for another. Spins are opposed in 1/3 of the Gd–Gd pairs at 3.91 Å and in none at 4.68 Å. The spins form (102) layers 1.1 Å apart, two up and two down.", "This is the lowest state found from seven collinear starts. The list's distances and energies, per Gd, are from rougher runs with fewer k-points, on the structure relaxed from parallel spins. With the full k-points, and relaxed only where that promised a gain, this state lies 30 meV per Gd below parallel spins. Relaxing this order promised next to no gain, so its structure is the one to which the parallel start relaxed. The list leaves out further states, from −19.8 up."]}}